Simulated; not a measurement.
{"formula": "ScSi", "space_group": "Pnma", "property": "electric field gradients and quadrupole couplings", "method": {"name": "r²SCAN", "program": "dft", "known_error": "In our tests on 74 crystals, 83 quadrupole couplings of various elements lay typically 10% from the measured ones, and within 25% four times in five, though small ones can be far off."}, "notes": ["The gradients are for atoms at rest. Vzz is the tensor's principal value of largest size. A coupling is the size of eQVzz/h, for the isotope's tabulated quadrupole moment Q (Stone, IAEA, INDC(NDS)-0833, 2021)."], "caution": "Some of these results are doubtful; see the notes after them.", "structure": {"cell": {"a": 7.393, "b": 3.662, "c": 5.336}, "sites": [["Sc", "4c", 0.1803, 0.25, 0.1178], ["Si", "4c", 0.0396, 0.25, 0.6368]], "relaxed_in": "r²SCAN", "starting_structure": "a calculated one from the Alexandria database"}, "values": {"sites": {"Sc": {"Vzz_1e21_V_per_m2": 0.52, "asymmetry": 0.86, "Vzz_axis": "at 44° to its shortest bond (to Si)", "isotope": "45Sc", "quadrupole_coupling_size_MHz": 2.79, "highest_NQR_line_MHz": 0.55}, "Si": {"Vzz_1e21_V_per_m2": -2.11, "asymmetry": 0.54}}}, "ground_state": {"method": "r²SCAN", "program": "dft", "energy_above_hull_meV_per_atom": 6, "magnetic_order": "none"}, "notes_on_the_results": {"notes": ["At Si, a coarser mesh of k-points may change the gradient by up to a quarter, or by 0.04 × 10²¹ V/m² where it is small.", "Where the asymmetry is near 1, Vzz's sign and axis say little.", "The remaining notes are on the crystal's structure and ground state.", "The crystal lies 6 meV per atom above another structure of this formula, one from the Materials Project in space group Cmcm."]}, "run_times": {"this_property": ["r²SCAN single point with electric field gradients, 2 runs (8 atoms): 8 s (1,296 k-points) and 10 s (2,640 k-points) on 16 vCPUs (AMD EPYC)."]}}